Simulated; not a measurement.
{"formula": "Sr2ScTaO6", "space_group": "P2_1/c", "property": "point defect", "of": {"defect": "Zr on Sc's site"}, "method": {"name": "DD-RSH-CAM supercell at one k-point, with the atoms held where r²SCAN left them after a search in PBEsol, and corrected for its size", "program": "VASP 6.6.1, with our DFT code for the band gap and the permittivities, and pydefect 0.10.1 for the correction", "known_error": "Seventeen donors' levels were 0.19 eV from measured ones on average, but the six deeper than 0.1 eV were 0.4 off and the worst 1.7."}, "notes": ["Charges from +1 to −1 were calculated, in a supercell of 80 atoms whose images lie 11.4 Å apart. There, at one mean-value k-point, away from Γ, VASP relaxed nine defect structures with PBEsol, and then, with r²SCAN, the best at each charge that the defect held. A relaxation stops, often at its first step in the second functional, once it is predicted to gain under 4 meV more in the first or 8 meV in the second, and that gain is counted. One that runs out of steps may have up to 50 meV left. The size correction (after Kumagai and Oba) uses a static permittivity of 30 to 36 by axis.", "The remaining notes are on the crystal's structure and ground state.", "In a wide-gap oxide of Ti, V, Nb, Ta, Mo or W, the gap in r²SCAN is typically 0 to 15% below the measured edge of absorption, by our tests."], "caution": "Some of these results are doubtful; see the notes after them.", "values": {"stable_charges": null, "transition_levels": null}, "structure": {"cell": {"a": 5.703, "b": 5.704, "c": 9.862, "beta": 125.28}, "sites": [["Sr", "4e", 0.2539, 0.0201, 0.7499], ["Sc", "2a", 0, 0, 0], ["Ta", "2d", 0.5, 0, 0.5], ["O", "4e", 0.197, 0.0098, 0.2569], ["O", "4e", 0.2619, 0.7173, 0.0309], ["O", "4e", 0.3153, 0.2299, 0.0316]], "relaxed_in": "r²SCAN", "starting_structure": "a calculated one from the Materials Project"}, "ground_state": {"method": "r²SCAN", "program": "our DFT code", "energy_above_hull_meV_per_atom": 0, "magnetic_order": "none"}, "notes_on_the_results": {"notes": ["VASP then ran DD-RSH-CAM on two of the defect's structures and on the perfect cell, with the atoms held. Those are the states that were stable in r²SCAN or might become so, with any other spin that lay lowest in PBEsol but that neither of the two could hold, and the hybrid hasn't tested any other charge. The valence-band top is the perfect cell's highest level, moved by r²SCAN's step from its k-point to the true top, and the gap of 6.4 eV is DD-RSH-CAM's by our DFT code. These values leave out spin–orbit coupling, which narrows the ground state's gap by 0.06 eV. DD-RSH-CAM's share of exact exchange falls from 100% at short range to 23% at long range, which is the inverse of the crystal's electronic permittivity, and is half way between at 0.3 Å. Where a band edge is made of d levels whose shell isn't full, DD-RSH-CAM's gap can be far too wide: by 1 to 3 eV in the monoxides from MnO to NiO (Liu et al., 2020, J. Phys.: Condens. Matter 32, 015502). In our tests it is 0.7 eV too wide in TiO₂, whose shell is empty, and in LiCoO₂, whose cobalt has no moment, it is 6.5 eV where HSE06 gives 4.2.", "Its levels in DD-RSH-CAM aren't settled, since at a charge of 0 a carrier has a wide orbital, which in so small a cell gains up to 0.4 eV too much by exchange with itself.", "Counting from the valence-band top, the study from r²SCAN's energies, in HSE06's gap of 5.1 eV, has (+1/0) not settled.", "These further numbers aren't settled. By DD-RSH-CAM's own states, at +1 and 0, (+1/0) lies 0.36 eV below the conduction-band bottom. The energy of an electron in a wide orbital depends on the cell. At its one k-point, the perfect crystal's lowest empty level lies 0.23 eV above the conduction-band bottom, and the electron gains up to 0.41 eV by exchange with itself."]}, "run_times": {"this_property": ["Our DFT code, r²SCAN DFPT permittivity and Born charges with their ground state (20 atoms, 36 k-points, further k-points of its own for the field's response): 13 s on 16 vCPUs (AMD EPYC).", "Our DFT code, RPA@r²SCAN dielectric matrix at one q-point with its ground state (20 atoms, 2 k-points, 1,093 empty bands, 150 eV screening cutoff): 19 s on 16 vCPUs (AMD EPYC).", "Our DFT code, DD-RSH-CAM single point (20 atoms, 24 k-points): 35 s on 16 vCPUs (AMD EPYC).", "Our DFT code, DD-RSH-CAM's screened stand-in single point with band energies (20 atoms, 24 k-points, bands at 3 k-points): 1.8 min on 16 vCPUs (Intel Xeon).", "Our DFT code, r²SCAN single point (20 atoms, 36 k-points): 6 s on 4 vCPUs (Intel Xeon 6975P-C).", "Our DFT code, HSE06 single point with band energies (20 atoms, 24 k-points, bands at 3 k-points): 56 s on 16 vCPUs (AMD EPYC).", "Our DFT code, r²SCAN single point with band energies (20 atoms, 80 k-points, bands at 4 k-points): 27 s on 4 vCPUs (Intel Xeon).", "Our DFT code, r²SCAN DFPT Γ-point phonons, permittivity and Born charges with their ground state (20 atoms, 36 k-points, further k-points of its own for the field's response): 39 s on 16 vCPUs (AMD EPYC).", "pydefect, finite-size charge corrections, 15 runs: 2 to 3 s each on 4 vCPUs (Intel Xeon), summing to 33 s.", "Its runs, timed or not, include those on the perfect crystal, and the semilocal search for the defect's structures."]}}